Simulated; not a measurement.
{"formula": "Tl2Re3S6", "space_group": "C2/c", "property": "elastic stiffness", "method": {"name": "r²SCAN, from the stresses under strains of about 1% with the atoms relaxed, at 0 K", "program": "dft", "known_error": "In our tests of r²SCAN on semiconductors and insulators without moments, the bulk modulus was typically 6% from the measured one (167 crystals), and the shear modulus 4%, mostly too high (57)."}, "notes": ["The constants are the independent ones, in Voigt's notation, with x along a and y in the plane of a and b.", "The first three moduli are a polycrystal's, as Hill's means of Reuss's and Voigt's bounds, and they give the sound speeds and the Debye temperature. The hydrostatic bulk modulus is a single crystal's, in the limit of zero pressure. The minimum conductivity is Cahill's estimate of what vibrations alone would carry in the same solid fully disordered, at high temperature, and isn't the crystal's.", "An elastically stable crystal can still have unstable vibrations.", "The values leave out spin–orbit coupling.", "The remaining notes are on the crystal's structure and ground state.", "The gap in r²SCAN is typically 20 to 30% too narrow, by our tests.", "With spin–orbit coupling a gap in r²SCAN is usually too narrow, so it needn't be nearer the real one than the gap without."], "caution": "The crystal's structure or ground state is in some doubt; see the notes after the results.", "values": {"bulk_modulus_GPa": 42.5, "shear_modulus_GPa": 21.2, "young_modulus_GPa": 54.5, "poisson_ratio": 0.29, "elastically_stable": true, "elastic_constants_GPa": {"C11": 77.3, "C12": 25.8, "C13": 21.8, "C22": 62.8, "C23": 34.3, "C33": 79.8, "C44": 29.2, "C55": 13.5, "C66": 23.5, "C15": 4.7, "C25": -3.6, "C35": -2.1, "C46": -1.1}, "density_g_per_cm3": 7.92, "hydrostatic_bulk_modulus_GPa": 42.3, "bulk_modulus_bounds_GPa": [42.3, 42.6], "shear_modulus_bounds_GPa": [19.9, 22.4], "universal_anisotropy_index": 0.64, "bulk_over_shear_modulus": 2.01, "young_moduli_along_x_y_z_GPa": [62.8, 43.1, 60.1], "linear_compressibilities_along_x_y_z_per_TPa": [8.03, 9.15, 6.42], "longitudinal_sound_speed_km_per_s": 2.99, "transverse_sound_speed_km_per_s": 1.63, "mean_sound_speed_km_per_s": 1.82, "debye_temperature_K": 193, "minimum_lattice_thermal_conductivity_W_per_m_K": 0.44}, "structure": {"cell": {"a": 16.83, "b": 9.721, "c": 11.889, "beta": 90.39}, "sites": [["Tl", "4e", 0, 0.09, 0.25], ["Tl", "4e", 0, 0.7008, 0.25], ["Tl", "8f", 0.1089, 0.2458, 0.4879], ["Re", "8f", 0.158, 0.3484, 0.0215], ["Re", "8f", 0.2073, 0.1726, 0.8709], ["Re", "8f", 0.209, 0.1076, 0.085], ["S", "8f", 0.0342, 0.4732, 0.0718], ["S", "8f", 0.0865, 0.1374, 0.978], ["S", "8f", 0.1471, 0.0788, 0.6969], ["S", "8f", 0.1636, 0.4023, 0.825], ["S", "8f", 0.1675, 0.2817, 0.2159], ["S", "8f", 0.2424, 0.4556, 0.5606]], "relaxed_in": "r²SCAN", "starting_structure": "a calculated one from the Materials Project"}, "ground_state": {"method": "r²SCAN", "program": "dft", "energy_above_hull_meV_per_atom": 0, "magnetic_order": "none"}, "notes_on_the_results": {"notes": ["The remaining notes are on the crystal's structure and ground state.", "The ground state's band edges weren't searched for again with spin–orbit coupling, so its gap with that may be too wide."]}, "run_times": {"this_property": ["r²SCAN relaxation in a fixed cell for the elastic constants, 9 runs (44 atoms, 18 k-points): from 27 s to 79 s (both of those: 6 steps) on 16 vCPUs, summing to 7.9 min."]}}